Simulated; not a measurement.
{"formula": "Mg2ZrIr", "space_group": "F-43m", "property": "magnetic moments under pressure", "method": {"name": "r²SCAN, from cells of slightly less and more volume with the shape and atoms relaxed, at 0 K", "program": "dft", "known_error": "In our tests of r²SCAN on three strongly magnetic metals, the net moment's fall with pressure was within 12% of the measured one in two of them, but three times too small in YFe₂, and in 29 crystals whose d ln m/d ln V was 1 or more, another meta-GGA found no magnetic order in half, and typically differed by a factor of two in the rest."}, "notes": ["The values leave out spin–orbit coupling."], "caution": "Some of these results are doubtful; see the notes after them.", "structure": {"cell": {"a": 6.577}, "sites": [["Mg", "4a", 0, 0, 0], ["Mg", "4c", 0.25, 0.25, 0.25], ["Zr", "4b", 0.5, 0.5, 0.5], ["Ir", "4d", 0.75, 0.75, 0.75]], "relaxed_in": "r²SCAN", "starting_structure": "a calculated one from the Open Quantum Materials Database"}, "values": {"log_moment_slope_with_log_volume": null, "hydrostatic_bulk_modulus_GPa": 116}, "ground_state": {"method": "r²SCAN", "program": "dft", "energy_above_hull_meV_per_atom": 87, "magnetic_order": "ferromagnetic", "kind_of_order_is_decided_in_this_method": false}, "notes_on_the_results": {"notes": ["With 2% less and more volume (steps of 0.02 in ln V), and the shape and atoms relaxed, in the same magnetic order, the pressure changes by +2.41 and −2.22 GPa, which is a bulk modulus of 116 GPa.", "The integral of the spin density's size, which is 0.08 μB per atom, changes by +14.64% when squeezed and by −26.43% when stretched. Those make no single slope, as where the spin state changes. The squeezed side alone gives a d ln m/d ln V of −7.32 and the stretched side −13.22, and neither counts as a result.", "The remaining notes are on the crystal's structure and ground state.", "The magnetic order is undecided, since the lowest states are too close to rank with confidence. DFT often gives a metal weak moments that the real one lacks, so this one's may not be real.", "The moments vanish in a run with spin–orbit coupling, so the magnetic order that is given may exist only without it."]}, "run_times": {"this_property": ["r²SCAN relaxation in a fixed cell, 3 runs (4 atoms, 14×14×14 k-mesh, spin-polarised, 1 step): 12 s each on 16 vCPUs (Intel Xeon), summing to 36 s."]}}